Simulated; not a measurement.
{"formula": "Ba2CaMoO6", "space_group": "Fm-3m", "property": "point defect", "of": {"defect": "Ba vacancy"}, "method": {"name": "r²SCAN supercell at one k-point, searched from several starting structures in PBEsol, corrected for its size, and set against HSE06's band edges", "program": "VASP 6.6.1, with our DFT code for the band edges and the permittivity, and pydefect 0.10.1 for the correction", "known_error": "This sort of defect wasn't checked systematically, but donors' levels deeper than 0.1 eV were 0.4 eV from measured ones on average, and anion vacancies' 0.6 eV; formation energies were 0.5 eV off for Schottky and Frenkel pairs, nearly all in halides, and a like calculation of neutral oxygen vacancies was 0.8 eV off."}, "notes": ["At a charge of 0 or above, the vacancy's holes can bond the anions around it in many ways. So further starting structures brought those anions together, or moved one towards the empty site. The most promising new structures, if any, were also relaxed in r²SCAN, and count where it finds them clearly lower. A still lower one isn't ruled out.", "The remaining notes are on the crystal's structure and ground state.", "The gap in r²SCAN is typically 20 to 30% too narrow, by our tests."], "caution": "Some of these results are doubtful; see the notes after them.", "values": {"stable_charges": null, "transition_levels": null, "formation_energy_with_fermi_level_at_valence_band_top_eV": null, "formation_energy_with_fermi_level_in_mid_gap_eV": null}, "structure": {"cell": {"a": 8.391}, "sites": [["Ba", "8c", 0.25, 0.25, 0.25], ["Ca", "4a", 0, 0, 0], ["Mo", "4b", 0.5, 0.5, 0.5], ["O", "24e", 0.2712, 0, 0]], "relaxed_in": "r²SCAN", "starting_structure": "a measured one from the Crystallography Open Database"}, "ground_state": {"method": "r²SCAN", "program": "our DFT code", "energy_above_hull_meV_per_atom": 0, "magnetic_order": "none"}, "notes_on_the_results": {"notes": ["Charges from +2 to −2 were calculated, in a supercell of 60 atoms whose images lie 10.3 Å apart. There, at one mean-value k-point, away from Γ, VASP relaxed 23 defect structures with PBEsol, and then, with r²SCAN, the best at each charge that the defect held. A relaxation stops, often at its first step in the second functional, once it is predicted to gain under 4 meV more in the first or 8 meV in the second, and that gain is counted. One that runs out of steps may have up to 50 meV left. The size correction (after Kumagai and Oba) uses a static permittivity of 37.", "The band edges are HSE06's, by our DFT code, 3.5 eV apart. Aligned by the mean electrostatic potential, HSE06's valence-band top lies 0.71 eV below r²SCAN's, and its conduction-band bottom 0.27 eV above r²SCAN's, whose gap is 2.49 eV with the supercell's settings. Unless it is said below, a deep level stays put while those edges move, so its depth changes by that edge's shift.", "The defect's levels aren't settled, since the perfect crystal itself gains by the distortion that the defect sets off.", "What follows is what came out all the same, and none of it is settled. Started from the distortion around one of the defect's states, the perfect supercell falls by 0.12 eV in PBEsol, and each state's energy may hold a gain of that kind. As the Fermi level rises through the gap, the defect's charge goes from +2 to 0, then −1, then −2. (+2/0) lies 0.67 eV above the valence-band top and 2.79 eV below the conduction-band bottom. It takes more than one electron at once (negative U), and there the charge +1 lies 2.36 eV higher. (0/−1) isn't settled: it comes out 0.83 eV above the valence-band top and 2.63 eV below the conduction-band bottom, but would move towards the trapped hole's level by as much as that one is too deep. The crossing (0/−2) doesn't depend on that, and lies 0.95 eV above the valence-band top. (−1/−2) lies 1.06 eV above the valence-band top and 2.40 eV below the conduction-band bottom: its hole traps itself on a single O (one with 4 Ba, 1 Ca and 1 Mo neighbours). That comes from the closed shell's own orbital, counted from the band edge, which avoids the self-interaction that spreads such a carrier. This level moves with that edge, so HSE06's shift is no part of its depth.", "At a charge of −2, its 12 nearest O (at first 2.97 Å away) move about 0.15 Å outwards. At a charge of 0, its 12 nearest O (at first 2.97 Å away) move by up to 0.2 Å outwards and 0.5 Å inwards, and two O have formed a bond of 1.50 Å. At a charge of +2, its 12 nearest O (at first 2.97 Å away) move by up to 0.3 Å outwards and 0.5 Å inwards, and 4 atoms have between them formed 2 O–O bonds of 1.49 Å. At a charge of −1 the defect has the trapped hole. 66% of its orbital is on one O, with 22% on another O nearby. The first O's bond to Mo, of 1.97 Å, lengthens by 0.14 Å, its bond to Ca, of 2.27 Å, lengthens by 0.05 Å, and its 4 bonds to Ba, of 2.86 to 2.99 Å, change by between −0.16 and +0.30 Å. The O moves 0.28 Å relative to those neighbours.", "Formation energy, not settled: 1.88 eV with the Fermi level in mid-gap (2.11 eV at the valence-band top and −1.58 eV at the conduction-band bottom), under the conditions of growth that favour the defect most, with a chemical potential, counted from the element at 0 K, of −5.37 eV for Ba, in equilibrium with O₂ gas at 1000 K and 1 bar, solid BaMoO₄ from the Materials Project and solid Ca₃MoO₆ from Alexandria. Under the conditions that favour it least, it costs 3.85 eV more. Where the energy is below zero, the defect would form until it had moved the Fermi level.", "At a charge of −1 the defect can capture an electron from the conduction-band bottom, which frees 2.40 eV. Its luminescence isn't settled, since its levels aren't, so these numbers are only for information. The atoms then move, by 4.8 amu^½ Å in mass-weighted distance, and give 1.23 eV to phonons, so the emission peaks at 1.16 eV. Of that relaxation, 0.36 eV is the correction for the cell's size, mostly for the ions' polarisation beyond it. The motion and its forces are only those within the cell. By the forces that set off that motion, the phonons' mean energy is 53 meV, and so the Huang–Rhys factor is 23. That makes the band 0.60 eV wide at half its height in the cold, and 0.68 eV at 300 K. The two states' parabolas cross 0.27 eV up, which is the classical barrier to capture without light. Any error in HSE06's gap passes into these energies."]}, "run_times": {"this_property": ["Our DFT code, r²SCAN single point (10 atoms, 4×4×4 k-mesh): 6 s on 4 vCPUs (AMD EPYC).", "Our DFT code, HSE06 single point (10 atoms, 4×4×4 k-mesh): 12 s on 16 vCPUs (AMD EPYC).", "Our DFT code, r²SCAN single point with band energies (10 atoms, 5×5×5 k-mesh, bands at 4 k-points): 8 s on 4 vCPUs (AMD EPYC).", "Our DFT code, r²SCAN DFPT Γ-point phonons, permittivity and Born charges with their ground state (10 atoms, 5×5×5 k-mesh, further k-points of its own for the field's response): 23 s on 16 vCPUs (AMD EPYC).", "pydefect, finite-size charge corrections, 27 runs: 2 to 3 s each on 4 vCPUs, summing to 63 s.", "Its runs, timed or not, include those on the perfect crystal, and any on an element, but not those behind its hull of competing phases."]}}